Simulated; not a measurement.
{"formula": "Zr2As", "space_group": "P-62m", "property": "plasma frequency and Fermi velocity", "method": {"name": "r²SCAN", "program": "The DFT code and BoltzTraP2 26.3.1", "known_error": "In our tests on 28 metals, its plasma frequencies missed the measured ones by 13% in the median and were mostly too high, most of all in the magnets Fe and FeSn, at 1.7 and 2.6 times the measured."}, "notes": ["BoltzTraP2 interpolated the bands from 666 irreducible k-points. The sums over the Fermi surface are at 300 K, without spin–orbit coupling. The plasma frequency is Drude's, unscreened. All electrons are taken to have one mean free path λ, which isn't calculated. Correlations that make electrons heavier are left out."], "caution": "The crystal's structure or ground state is in some doubt; see the notes after the results.", "values": {"plasma_frequency_eV": 2.34, "rms_fermi_velocity_1e5_m_per_s": 2.46, "resistivity_times_mean_free_path_1e-16_ohm_m2": 25.6, "lowest_plasma_frequency_eV": 2.03, "highest_plasma_frequency_eV": 2.47, "resistivity_times_mean_free_path_along_best_axis_1e-16_ohm_m2": 23.4, "resistivity_times_mean_free_path_along_worst_axis_1e-16_ohm_m2": 31.9}, "structure": {"cell": {"a": 7.338, "c": 3.839}, "sites": [["Zr", "3f", 0.4091, 0, 0], ["Zr", "3g", 0.7449, 0, 0.5], ["As", "1a", 0, 0, 0], ["As", "2d", "1/3", "2/3", 0.5]], "relaxed_in": "r²SCAN", "starting_structure": "a calculated one from the Alexandria database"}, "ground_state": {"method": "r²SCAN", "program": "dft", "energy_above_hull_meV_per_atom": 46, "magnetic_order": "none"}, "notes_on_the_results": {"notes": ["The plasma frequency is 2.47 eV in the ab plane and 2.03 along c, with a root mean square of 2.34. On their own k-mesh, these sums have 0.69 states per eV and atom at the Fermi level.", "The resistivity times λ is 23.4 × 10⁻¹⁶ Ω m² in the ab plane and 31.9 along c, with a harmonic mean of 25.6.", "The remaining notes are on the crystal's structure and ground state.", "Another structure of this formula, one built by analogy with a form of Hf₂As, in space group Pnnm, lies 44 meV per atom below the crystal."]}, "run_times": {"this_property": ["r²SCAN single point with band energies, 2 runs (9 atoms, 270 k-points): 40 s (bands at 56 k-points) and 55 s (bands at 108 k-points) on 4 vCPUs (Intel Xeon).", "r²SCAN single point with band energies, 5 runs (9 atoms, 270 k-points): from 19 s (bands at 273 k-points) to 54 s (bands at 666 k-points) on 16 vCPUs (Intel Xeon), summing to 2.9 min.", "BoltzTraP2, band interpolation and Boltzmann transport, 4 runs (9 atoms, 6 bands): from 3 s (56 irreducible k-points) to 6 s (666 irreducible k-points) on 4 vCPUs (Intel Xeon), summing to 17 s.", "Together these used 54 vCPU-minutes."]}}